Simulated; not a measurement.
{"formula": "MnAgAu2", "space_group": "Fm-3m", "property": "Bader charges", "method": {"name": "r²SCAN, with Bader's analysis of the density", "program": "our DFT code", "known_error": "In our tests on over 100 crystals, our DFT code's and VASP's mean charges of an element differed by 0.01 e in the median, and by about 0.3 e at most, in perchlorates, where our DFT code's match a calculation with all the electrons."}, "notes": ["A Bader charge is not an oxidation state: in a salt it's usually smaller, and in an alloy it also counts how the atoms share the space.", "Our own script averages the atoms' charges, and gives any maximum of the density on a bond between two like atoms of a non-metal or metalloid to those atoms.", "Electrons between the atoms, as in an electride, count as an atom's unless the density has a maximum there.", "The values leave out spin–orbit coupling.", "The remaining notes are on the crystal's structure and ground state.", "r²SCAN can give a metal moments that are too large, or that the real one lacks, and can choose the wrong order."], "caution": "The crystal's structure or ground state is in some doubt; see the notes after the results.", "structure": {"cell": {"a": 6.487}, "sites": [["Mn", "4a", 0, 0, 0], ["Ag", "4b", 0.5, 0.5, 0.5], ["Au", "8c", 0.25, 0.25, 0.25]], "relaxed_in": "r²SCAN", "starting_structure": "a calculated one from the Alexandria database"}, "values": {"mean_charges_e": {"Mn": 1.04, "Ag": 0.15, "Au": -0.59}, "mean_basin_volumes_Å3": {"Mn": 11.5, "Ag": 15.6, "Au": 20.6}}, "ground_state": {"method": "r²SCAN", "program": "our DFT code", "energy_above_hull_meV_per_atom": 58, "magnetic_order": "antiferromagnetic"}, "notes_on_the_results": {"notes": ["The remaining notes are on the crystal's structure and ground state.", "A non-collinear magnetic order, of which none was calculated, is likely to be lower.", "In its magnetic order, a distortion strains the crystal by up to 0.2%, which is averaged out in the structure that is given."]}, "run_times": {"this_property": ["Our DFT code, r²SCAN single point with Bader charges (8 atoms, 1,728 k-points, spin-polarised): 29 s on 16 vCPUs (Intel Xeon)."]}}